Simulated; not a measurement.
{"formula": "CrNiIr2", "space_group": "I4/mmm", "property": "Bader charges", "method": {"name": "r²SCAN, with Bader's analysis of the density", "program": "our DFT code", "known_error": "In our tests on over 100 crystals, our DFT code's and VASP's mean charges of an element differed by 0.01 e in the median, and by about 0.3 e at most, in perchlorates, where our DFT code's match a calculation with all the electrons."}, "notes": ["A Bader charge is not an oxidation state: in a salt it's usually smaller, and in an alloy it also counts how the atoms share the space.", "Our own script averages the atoms' charges, and gives any maximum of the density on a bond between two like atoms of a non-metal or metalloid to those atoms.", "Electrons between the atoms, as in an electride, count as an atom's unless the density has a maximum there.", "The values leave out spin–orbit coupling.", "The remaining notes are on the crystal's structure and ground state.", "r²SCAN puts the magnetic metals Cr, Fe and Co too low in energy beside many of their compounds, so one that has been made can seem unstable, most of all where that element is among its competing phases.", "r²SCAN can give a metal moments that are too large, or that the real one lacks, and can choose the wrong order."], "caution": "The crystal's structure or ground state is in some doubt; see the notes after the results.", "structure": {"cell": {"a": 3.779, "c": 7.27}, "sites": [["Cr", "2a", 0, 0, 0], ["Ni", "2b", 0, 0, 0.5], ["Ir", "4d", 0, 0.5, 0.25]], "relaxed_in": "r²SCAN", "starting_structure": "a calculated one from the Alexandria database"}, "values": {"mean_charges_e": {"Cr": 1.07, "Ni": 0.17, "Ir": -0.62}, "mean_basin_volumes_Å3": {"Cr": 9.0, "Ni": 10.1, "Ir": 16.4}}, "ground_state": {"method": "r²SCAN", "program": "our DFT code", "energy_above_hull_meV_per_atom": 79, "magnetic_order": "ferrimagnetic", "kind_of_order_is_decided_in_this_method": false}, "notes_on_the_results": {"notes": ["The remaining notes are on the crystal's structure and ground state.", "The magnetic order is undecided, since the lowest states are too close to rank with confidence."]}, "run_times": {"this_property": ["Our DFT code, r²SCAN single point with Bader charges (4 atoms, 3,888 k-points, spin-polarised): 95 s on 4 vCPUs (Intel Xeon)."]}}